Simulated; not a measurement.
{"formula": "Na7USe6", "space_group": "R3", "property": "orbital make-up of the electronic states", "method": {"name": "r²SCAN+rVV10, with Löwdin's projections of the states", "program": "our DFT code", "known_error": "In our tests on 61 crystals, our DFT code and VASP agreed within 0.05 eV on a centre and 1 point on a share nine times in ten, but another choice of orbitals often changes a share by 10 to 60% of itself, and typically moves a centre by 0.1 eV, or by 0.3 for an early metal's d and 0.7 for a metal's p."}, "notes": ["Our DFT code projects the states on free atoms' orbitals, made orthogonal by Löwdin's method, and our own script averages over energy, so counts and shares are approximate.", "A shell's centre is the mean energy of the middle 80% of its filled states, over all its element's atoms, and its marks are the means around their 10% and 90% points. Its count includes its share of the bonds, so a formally empty shell has one too.", "Energies are from the valence-band top, and states are counted down to −12 eV, or −17 for U 6d and Se 4p. A shell may have gaps between its marks, so its centre is a mean and needn't be a level. Weight in a distant band can pull a mark far out, and the centre too.", "In reality the 5f states of U are much changed by spin–orbit coupling and by correlation, which are left out, so their figures are only a rough guide.", "The shares of the highest filled and the lowest empty state are means over any states that are degenerate with them. Those within 0.3 eV can differ, since a flatter band nearby can outweigh that state.", "The rest of the states lies in shells that aren't named, such as most elements' outer s, or in no orbital, as between the atoms. Most metals' empty p shells aren't projected on, so their neighbours' counts and shares take in part of that weight.", "The d shell of U is wide enough to take in part of the neighbours' states, so its weight in the filled states can be too high.", "These states are calculated without spin–orbit coupling, which would split Se 4p.", "The remaining notes are on the crystal's structure and ground state.", "A partly filled 5f shell has several states in r²SCAN, and a calculation can end in one that is up to 0.1 eV per atom above the lowest, with another gap and another ranking of the magnetic orders.", "The ground state's moments on uranium are the spins alone, without the orbital moments that spin–orbit coupling brings. The real moments on uranium, and their order, may be quite different, or they may vanish.", "r²SCAN puts the filled 5f levels of uranium too high and the empty ones too low, so the real gap may be much wider than r²SCAN's.", "With spin–orbit coupling a gap in r²SCAN+rVV10 is usually too narrow, so it needn't be nearer the real one than the gap without.", "r²SCAN+rVV10 can choose the wrong magnetic order, or give one to a crystal that really has none."], "caution": "The crystal's structure or ground state is in some doubt; see the notes after the results.", "values": {"filled_shells": {"U 6d": {"electrons_per_atom": 2.6, "centre_eV": null, "lower_mark_eV": null, "upper_mark_eV": -1.4}, "U 5f": {"electrons_per_atom": 2.8, "centre_eV": -0.56, "lower_mark_eV": -1.3, "upper_mark_eV": 0.0}, "Se 4p": {"electrons_per_atom": 4.9, "centre_eV": -1.25, "lower_mark_eV": -2.4, "upper_mark_eV": -0.2}}, "shares_within_0.3_eV_of_the_valence_band_top_percent": {"Se 4p": 78, "U 5f": 19, "the rest": 2}, "shares_within_0.3_eV_of_the_conduction_band_bottom_percent": {"U 5f": 69, "Se 4p": 24, "the rest": 6}, "shares_of_the_highest_filled_state_percent": {"U 5f": 86, "Se 4p": 14}, "shares_of_the_lowest_empty_state_percent": {"U 5f": 76, "Se 4p": 15, "U 6d": 1, "the rest": 8}}, "structure": {"cell": {"a": 8.156, "c": 19.56}, "sites": [["Na", "3a", 0, 0, 0], ["Na", "9b", 0.0113, 0.3861, 0.4478], ["Na", "9b", 0.0157, 0.7352, 0.5687], ["U", "3a", 0, 0, 0.3403], ["Se", "9b", 0.0518, 0.6719, 0.0844], ["Se", "9b", 0.062, 0.3594, 0.9304]], "relaxed_in": "r²SCAN+rVV10", "starting_structure": "a calculated one from the Alexandria database"}, "ground_state": {"method": "r²SCAN+rVV10", "program": "our DFT code", "energy_above_hull_meV_per_atom": 60, "magnetic_order": "antiferromagnetic"}, "notes_on_the_results": {"notes": ["Part of U 6d lies far down, among the s bands, which pull its lower mark down to −11.4 eV, and can pull its centre too, which comes out at −3.39 eV, so neither is given as a value.", "The remaining notes are on the crystal's structure and ground state.", "The ground state's band edges weren't searched for again with spin–orbit coupling, so its gap with that may be too wide."]}, "run_times": {"this_property": ["Our DFT code, r²SCAN+rVV10 single point with density of states (28 atoms, 4×4×4 k-mesh, 8×8×8 k-mesh for the density of states, spin-polarised): 12 min on 16 vCPUs (Intel Xeon)."]}}